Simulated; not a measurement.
{"step": "C2H2* → 2 CH*", "face": "η₂-CuAl(001)", "about": "Part of a network of reactions for the thermal atomic layer deposition of CuAl on itself. The slab was cut from the crystal at rev-vdW-DF2's lattice (a = 12.064, b = 4.085, c = 6.914 Å), and is 11.3 Å thick, with its lowest 70% of atoms held and Al and Cu outermost. That cell is monoclinic, with β = 124.9°. In rev-vdW-DF2 it had the lowest surface energy of 43 endings of 6 low-index faces that aren't polar, each in its smallest cell, at chemical potentials midway between those of the film's equilibria with its two neighbouring solids. In rev-vdW-DF2's tests of this slab with Cl, CO and an adatom, a finer k-mesh than the energies' moved an energy of adsorption by up to 0.02 eV (1.6%), a wider cell (where the site was the same) by 0.01 eV (1.1%), and more held layers by 0.05 eV (3.6%), where the percentages are of those energies' mean size. The film is taken to be this form of the crystal, though it may grow in another, or be amorphous.", "method": "Plane-wave PAW DFT in our DFT code. rev-vdW-DF2 made the structures and vibrations, from starts that learned potentials proposed, and r²SCAN+rVV10, optB88-vdW and RPBE are single points on those structures. optB88-vdW is close kin to rev-vdW-DF2, so their agreement shows little, and RPBE has no dispersion, so it binds large fragments too weakly. A star marks what is adsorbed. Each fragment is alone in its cell on a clean face, where a film that grows is crowded and rough. Energies are electronic, with no zero-point energy unless they say so. The slab is Al60Cu55, with its lowest 80 atoms held, in a cell of 1.23 nm² by 27.5 Å, with a dipole correction. Its k-mesh is 2×2 shifted for structures and 3×3 shifted for energies, which are extrapolated from a Gaussian smearing of 0.2 eV. Each energy had a search for lower electronic states. rev-vdW-DF2's also tested for a magnet, and the other methods have spin only where it found one. Wavenumbers are with the slab held still, so by the reduced mass the stretch of a bond to one of its atoms is too low, by up to about half where that atom is much the lighter. Reactants and products are each at their lowest found, and apart, from runs that aren't among those timed here. Free molecules and solids were relaxed in rev-vdW-DF2 too, in cells and meshes of their own, and each method has one cutoff for them and the slab. Atoms count as bonded within 1.22 times the sum of their covalent radii plus 0.1 Å, and hollows of different stacking aren't told apart.", "search": "The learned potential PET-MAD began 18 scans and 40 guesses with the bonds half made, and refined the lowest, which it also tried at 24 other places. Another learned potential climbed from 32 copies of the lowest tops. DFT tried 2 of the lowest paths, and a lower one may exist. Moves between sites and conformers are taken to be faster than the step. One calculator jumped between all these structures, which is the likely cause of any warning on its trajectory's energy.", "known_errors": ["Against 15 barriers of small molecules on Ru, Rh, Ir and NiAl, derived from measurements (three are those of functionals that match molecular beams, one of them RPBE), the mean absolute error was 0.41 eV (46% of the mean size) in rev-vdW-DF2, 0.50 (55%) in r²SCAN+rVV10, 0.35 (39%) in optB88-vdW and 0.16 (18%) in RPBE. On average rev-vdW-DF2 put the 7 from the gas 0.56 eV (77%) too low, the 5 splittings on the surface 0.29 eV (31%) too low and the 3 recombinations 0.28 eV (22%) too high. In rev-vdW-DF2, 29 differences between them of over 0.2 eV (0.87 on average) were 58% off, and 86% had the right sign. So rev-vdW-DF2 missed our pass mark (0.2 eV and 25%, with differences under 50% off and 85% right in sign). RPBE met it. Trends between faces are barely tested. No measured case had a halogen, a precursor or a large ligand, or was on Mo or a silicide.", "A random 162 steps were searched again on PET-MAD alone, about three times as hard and from another seed. In rev-vdW-DF2 its top was over 0.1 eV lower (about 14% of a typical barrier) in 24, and that much higher in 11. Only 10 of the lower ones were converged saddles that lead to the products, and those were at most 0.5 eV lower.", "As a test of the program alone, VASP made r²SCAN+rVV10 single points on the same structures for 1099 steps of smaller fragments without spin. Its barriers differed from our DFT code's by a mean 0.004 eV (0.6% of their mean size), and by at most 0.03."], "outcome": "The top is a saddle that was converged on DFT's forces, with a negative curvature along its mode. DFT relaxations from its two sides gave the structures before and after it. Those could stop at 0.05 eV/Å, so either may be a shelf and no true minimum.", "top_above_the_reactants_eV": {"rev-vdW-DF2": 2.09, "r²SCAN+rVV10": 1.91, "optB88-vdW": 2.24, "RPBE": 2.27, "range": "0.36 eV, 17% of their mean size (0.33 eV without RPBE)"}, "top_above_the_free_molecule_eV": {"rev-vdW-DF2": 0.04, "r²SCAN+rVV10": -0.15, "optB88-vdW": 0.07, "RPBE": 0.68, "range": "0.83 eV, 353% of their mean size (0.22 eV without RPBE)", "signs": "differ"}, "reaction_energy_eV": {"rev-vdW-DF2": 0.28, "r²SCAN+rVV10": 0.04, "optB88-vdW": 0.34, "RPBE": 0.42, "range": "0.38 eV, 141% of their mean size (0.30 eV without RPBE)", "signs": "agree"}, "rates": {"about": "By transition-state theory, at kT/h over the highest in free energy of the top and the two sides, with no tunnelling, diffusion or count of equivalent paths. Where two fragments meet, a constant is per site, and is to be multiplied by both coverages. The adsorbate's atoms vibrate harmonically on a rigid slab, with imaginary modes and those under 50 cm⁻¹ raised to that, which understates the entropy of what is loosely bound.", "°C": [200, 300, 400], "forward": {"rev-vdW-DF2_zero_point_change_to_the_top_eV": -0.09, "rev-vdW-DF2_prefactor_over_the_top_at_300_°C_per_s": "3.4e+12", "log10_rate_constant_per_s": {"rev-vdW-DF2": [-8.9, -5.1, -2.4], "r²SCAN+rVV10": [-7.0, -3.5, -1.1], "optB88-vdW": [-10.4, -6.4, -3.5], "RPBE": [-10.7, -6.6, -3.7], "range": [3.7, 3.1, 2.6], "range_without_RPBE": [3.4, 2.9, 2.4]}}, "backward": {"rev-vdW-DF2_zero_point_change_to_the_top_eV": -0.02, "rev-vdW-DF2_prefactor_over_the_top_at_300_°C_per_s": "8.6e+12", "log10_rate_constant_per_s": {"rev-vdW-DF2": [-6.1, -2.8, -0.4], "r²SCAN+rVV10": [-6.8, -3.3, -0.9], "optB88-vdW": [-7.0, -3.5, -1.0], "RPBE": [-6.6, -3.1, -0.7], "range": [0.9, 0.7, 0.6], "range_without_RPBE": [0.9, 0.7, 0.6]}}, "from_the_gas": {"about": "Of an ideal gas that is trapped at every collision, and then either leaves or takes this step, on 15 sites a nm².", "collisions_per_site_and_s_at_10_Pa": [16000.0, 14000.0, 13000.0], "log10_chance_per_collision": {"rev-vdW-DF2": [-4.1, -4.1, -4.0], "r²SCAN+rVV10": [-2.1, -2.4, -2.6], "optB88-vdW": [-4.5, -4.4, -4.2], "RPBE": [-11.0, -9.8, -8.8], "range": [8.9, 7.4, 6.2], "range_without_RPBE": [2.4, 2.0, 1.6]}}}, "in_rev-vdW-DF2": {"apart": {"C2H2*": "C to 1 Al (×2)", "CH*": "C to 2 Al and 2 Cu"}, "along_the_path": {"before": {"eV_against_the_top_on_the_structures_mesh": -1.89, "parting_C1–C3_Å": 1.4, "bonded": "C to 1 Al and 1 Cu (×2)"}, "top": {"eV_against_the_top_on_the_structures_mesh": 0.0, "parting_C1–C3_Å": 2.07, "bonded": "C to 2 Al and 2 Cu (×2)"}, "after": {"eV_against_the_top_on_the_structures_mesh": -1.46, "parting_C1–C3_Å": 3.3, "bonded": "C to 2 Al and 2 Cu; C to 3 Al and 1 Cu"}}, "at_the_top": {"bonds_to_the_slab_Å": {"C1–Al(s)": [2.02, 2.05], "C1–Cu(s)": [2.09, 2.3], "C3–Cu(s)": [1.94, 2.15], "C3–Al(s)": [1.99, 2.5]}, "own_bonds_Å": {"C1–H2": 1.1, "C3–H4": 1.1}, "bader_charge_e": -2.33, "bader_charges_e": {"C1": -1.33, "H2": 0.04, "C3": -1.1, "H4": 0.05}, "work_function_eV": {"clean": 4.09, "with_it": 3.88}, "d_band_centre_of_the_bonded_atoms_when_clean_eV": -3.54, "largest_move_of_a_slab_atom_Å": 0.59, "wavenumbers_cm-1": "287i 262 419 446 469 482 712 768 785 882 2981 3004", "structure_Å": "C1 0.00 0.00 1.01; H2 -0.01 -0.13 2.10; C3 -0.54 2.00 0.89; H4 -0.65 2.33 1.93; Al(s) -0.72 -1.55 -0.06; Cu(s) -1.74 0.70 0.09; Cu(s) 1.77 -1.06 0.00; Al(s) 1.25 1.43 0.24; Cu(s) -0.47 2.80 -1.10; Al(s) -2.64 3.05 0.05"}}, "notes": ["No barrier was sought between the gas and its adsorbed state."], "run_times": ["a search for a fragment's poses with the learned potential PET-MAD (119 atoms): 329 s on 16 vCPUs (Intel Xeon).", "a search for a step's saddles with the learned potential PET-MAD (119 atoms): 770 s on 16 vCPUs (AMD EPYC).", "rev-vdW-DF2 search for a saddle and its ends in our DFT code, with the learned potential PET-MAD choosing the steps (119 atoms): 895 s on 16 vCPUs (AMD EPYC).", "rev-vdW-DF2 relaxation of a slab in our DFT code (115 atoms): 109 s on 16 vCPUs (Intel Xeon).", "rev-vdW-DF2 single point on a slab in our DFT code, with a search for lower electronic states, 3 runs (115 to 119 atoms): 61 to 1,019 s each on 16 vCPUs (Intel Xeon).", "r²SCAN+rVV10 single point on a slab in our DFT code, with a search for lower electronic states, 2 runs (115 to 119 atoms): 171 to 173 s each on 16 vCPUs (AMD EPYC).", "optB88-vdW single point on a slab in our DFT code, with a search for lower electronic states, 2 runs (115 to 119 atoms): 56 to 266 s each on 16 vCPUs (AMD EPYC, Intel Xeon).", "RPBE single point on a slab in our DFT code, with a search for lower electronic states, 2 runs (115 to 119 atoms): 43 to 63 s each on 16 vCPUs (AMD EPYC).", "searches for saddles and their ends with a learned potential, and not DFT (119 atoms): 18 s on one shared H100.", "rev-vdW-DF2 force constants of an adsorbate by finite differences in our DFT code (119 atoms): 605 s on 16 vCPUs (AMD EPYC)."]}